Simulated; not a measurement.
{"formula": "RaCuSF", "space_group": "P4/nmm", "property": "relaxed structure and formation energy", "method": {"name": "r²SCAN", "program": "dft", "known_error": "On compounds other than oxides and halides in our tests, it missed measured formation enthalpies by 0.06 eV per atom and volumes by 1.6% on average."}, "notes": ["A learned potential took the relaxation's first steps, and DFT finished it. No distortion of lower symmetry was looked for, except any that an order of spins or orbitals brings, so the crystal may be unstable against one.", "The values with spin–orbit coupling rest on a further run, with no atom moved. All the others leave it out.", "The hull is built from a list of measured and predicted phases of these elements, in the same method. Most of those were relaxed by a learned potential and then loosely by DFT, which in a few left the potential's cell as it was.", "In our tests the cohesive energies of 22 transition metals missed by 0.4 eV per atom on average, and a compound carries its elements' errors in proportion.", "The formation energy is relative to bcc Ra, fcc Cu, orthorhombic S₈ and F₂ molecules.", "Our list of phases has no other structure of this formula, so none was compared.", "Nearly all the compounds of Ra from which the hull is built are copies of like elements' compounds, so a missing competing phase is likelier than usual.", "Radium has no stable isotope, so this crystal is radioactive.", "r²SCAN puts Cu's and Ag's filled d levels too high, so such a compound's gap is typically 0.6 to 1.1 eV too narrow, and can close."], "structure": {"origin_choice": 2, "cell": {"a": 4.173, "c": 9.299}, "sites": [["Ra", "2c", 0.25, 0.25, 0.3169], ["Cu", "2a", 0.75, 0.25, 0], ["S", "2c", 0.25, 0.25, 0.8646], ["F", "2b", 0.75, 0.25, 0.5]], "relaxed_in": "r²SCAN", "before_relaxation": {"source": "a guess, made by putting other elements into another crystal's structure, with its cell estimated from like compounds, by learned potentials and a fit to DFT's volumes", "space_group": "P4/nmm", "origin_choice": 2, "cell": {"a": 4.213, "c": 9.318}, "sites": [["Ra", "2c", 0.25, 0.25, 0.3133], ["Cu", "2a", 0.75, 0.25, 0], ["S", "2c", 0.25, 0.25, 0.8688], ["F", "2b", 0.75, 0.25, 0.5]]}}, "values": {"formation_energy_eV_per_atom": -2.189, "energy_above_hull_meV_per_atom": 17, "cohesive_energy_eV_per_atom": 4.49, "band_gap_eV": 1.81, "gap_is_direct": true, "least_direct_gap_eV": 1.81, "density_g_per_cm3": 6.99, "volume_Å3_per_atom": 20.24, "magnetic_order": "none", "formation_energy_with_spin_orbit_eV_per_atom": -2.189, "band_gap_with_spin_orbit_eV": 1.81, "least_direct_gap_with_spin_orbit_eV": 1.81, "dimensions_of_bonding": 3, "is_polar": false, "nearest_neighbours_Å": {"Cu–S": 2.44, "Ra–F": 2.69}, "neighbours": {"Ra": "4 F at 2.69 Å and 4 S at 3.40 Å [RaF₄S₄ square antiprism]", "Cu": "4 S at 2.44 Å and 4 Cu at 2.95 Å [CuS₄ tetrahedron, angles 105 to 118°]", "S": "4 Cu at 2.44 Å and 4 Ra at 3.40 Å", "F": "4 Ra at 2.69 Å"}, "shortest_distances_of_other_pairs_Å": {"Ra–Cu": 3.61}, "lowest_mixture_of_other_formulas": [{"formula": "RaCu3S3", "space_group": "Pm-3n", "share_of_atoms": 0.438, "formation_energy_eV_per_atom": -0.905, "structure_is_by_analogy": true}, {"formula": "RaF2", "space_group": "Fm-3m", "share_of_atoms": 0.375, "formation_energy_eV_per_atom": -4.072}, {"formula": "RaS", "space_group": "Fm-3m", "share_of_atoms": 0.125, "formation_energy_eV_per_atom": -2.269, "structure_is_by_analogy": true}, {"formula": "Cu", "share_of_atoms": 0.062}], "energy_above_that_mixture_meV_per_atom": 17}, "notes_on_the_results": {"notes": ["Through its 4 S and 4 F, Ra shares faces with 4 Ra, edges with 4 Ra and 4 Cu, and corners with 4 Ra and 8 Cu. Through its 4 S, Cu shares edges with 4 Ra and 4 Cu, and corners with 8 Ra and 4 Cu (Cu–S–Cu 118°).", "The relaxed crystal is itself among the listed phases, one built by analogy with a form of BaCuSF.", "No moments survive from a start with parallel spins.", "The band gap is direct, at Γ."]}, "run_times": {"relaxation_and_ground_state": ["The learned potential PET-MAD, first guess at the structure, which DFT may not use (8 atoms): 17 s on 4 vCPUs (AMD EPYC).", "r²SCAN single point, 3 runs (8 atoms): from 9 s (75 k-points) to 19 s (64 k-points, spin-polarised) on 4 vCPUs (Intel Xeon), summing to 45 s.", "r²SCAN relaxation (8 atoms, 64 k-points, 7 steps): 50 s on 4 vCPUs (Intel Xeon).", "r²SCAN single point with band energies, 2 runs (8 atoms, 64 k-points): 8 s (bands at 3 k-points) and 16 s (bands at 58 k-points) on 4 vCPUs (Intel Xeon).", "r²SCAN+SOC single point with band energies (8 atoms, 75 k-points, bands at 9 k-points): 65 s on 4 vCPUs (Intel Xeon).", "Together these used 13 vCPU-minutes."]}}